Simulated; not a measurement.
{"formula": "C15H14N2O", "space_group": "P2_1", "property": "relaxed structure and formation energy", "method": {"name": "r²SCAN+rVV10", "program": "dft", "known_error": "On molecular and organic crystals with hydrogen in our tests, none with a Hubbard U, it put 14 formation energies 0.1 eV per atom below their measured enthalpies, and made volumes 5% too small, on average. Its competing phases and elements may have used any of our builds. Put on one zero, their energies agreed within 0.13 meV per atom in nine of ten, but about one magnetic run in fifty ended in another state."}, "notes": ["The hull is built from a list of measured and predicted phases of these elements, in the same method. Most of those were relaxed by a learned potential and then loosely by DFT, which in a few left the potential's cell as it was.", "The formation energy leaves out zero-point energy, which matters with so much hydrogen, and in our tests those of compounds rich in N–H bonds lay 0.06 to 0.19 eV per atom below their measured enthalpies.", "The cohesive energy is relative to free atoms, and not to free molecules.", "An organic compound can lie far above the hull and still keep, since its bonds change only over high barriers.", "The groups are judged by their atoms' distances, and leave out bonds to metals.", "A label such as C1 counts that element's sites, in the structure's order.", "The formation energy is relative to graphite, H₂ molecules, O₂ molecules and N₂ molecules.", "Our list of phases has no other structure of this formula, so none was compared.", "In a crystal of molecules, the gap in r²SCAN+rVV10 was typically 35 to 45% narrower than by G₀W₀ in our tests."], "structure": {"cell": {"a": 8.066, "b": 6.552, "c": 11.62, "beta": 107.85}, "sites": [["C", "2a", 0.0105, -0.0098, 0.391], ["C", "2a", -0.0007, 0.8352, 0.684], ["C", "2a", 0.094, 0.1578, 0.3603], ["C", "2a", 0.1668, 0.5, 0.6225], ["C", "2a", 0.1762, 0.844, 0.6977], ["C", "2a", 0.1747, 0.74, 0.0482], ["C", "2a", 0.1951, 0.5854, 0.9715], ["C", "2a", 0.2606, 0.6763, 0.6671], ["C", "2a", 0.2523, 0.72, 0.1722], ["C", "2a", 0.2888, 0.4085, 0.0157], ["C", "2a", 0.3106, 0.2441, 0.932], ["C", "2a", 0.345, 0.5438, 0.2178], ["C", "2a", 0.3613, 0.3846, 0.1413], ["C", "2a", 0.454, 0.6856, 0.6829], ["C", "2a", 0.4866, 0.8562, 0.6041], ["H", "2a", 0.0655, 0.466, 0.292], ["H", "2a", 0.0841, 0.8534, 0.4265], ["H", "2a", 0.0968, 0.8735, 0.0121], ["H", "2a", 0.1353, 0.6002, 0.8748], ["H", "2a", 0.2322, 0.1487, 0.3721], ["H", "2a", 0.2325, 0.3706, 0.5974], ["H", "2a", 0.2496, 0.9814, 0.7325], ["H", "2a", 0.244, 0.287, 0.8385], ["H", "2a", 0.2391, 0.8384, 0.2342], ["H", "2a", 0.2566, 0.0981, 0.9492], ["H", "2a", 0.4079, 0.6333, 0.4002], ["H", "2a", 0.4483, 0.2168, 0.941], ["H", "2a", 0.4633, 0.1013, 0.1346], ["H", "2a", 0.4895, 0.5448, 0.645], ["O", "2a", 0.4235, 0.8453, 0.4926], ["N", "2a", 0.4199, 0.5179, 0.3428], ["N", "2a", 0.4395, 0.2055, 0.1915]], "relaxed_in": "r²SCAN+rVV10", "before_relaxation": {"source": "a measured one from the Crystallography Open Database", "space_group": "P2_1", "cell": {"a": 8.111, "b": 6.733, "c": 11.609, "beta": 105.8}, "sites": [["C", "2a", 0.0033, 0, 0.391], ["C", "2a", 0.0047, 0.8293, 0.6934], ["C", "2a", 0.0852, 0.1549, 0.3553], ["C", "2a", 0.1729, 0.5127, 0.6213], ["C", "2a", 0.1777, 0.8385, 0.7049], ["C", "2a", 0.1842, 0.7364, 0.0579], ["C", "2a", 0.201, 0.5859, 0.9817], ["C", "2a", 0.2617, 0.6818, 0.6693], ["C", "2a", 0.2629, 0.72, 0.1802], ["C", "2a", 0.2916, 0.4121, 0.0223], ["C", "2a", 0.3069, 0.2501, 0.9382], ["C", "2a", 0.3522, 0.547, 0.2229], ["C", "2a", 0.3665, 0.3927, 0.1465], ["C", "2a", 0.4539, 0.6949, 0.6818], ["C", "2a", 0.4835, 0.861, 0.6022], ["H", "2a", 0.0521, 0.4352, 0.283], ["H", "2a", 0.0639, 0.8866, 0.4232], ["H", "2a", 0.1204, 0.8488, 0.0278], ["H", "2a", 0.15, 0.6007, 0.9001], ["H", "2a", 0.2022, 0.1461, 0.3631], ["H", "2a", 0.23, 0.4075, 0.5971], ["H", "2a", 0.2388, 0.9517, 0.7371], ["H", "2a", 0.2427, 0.285, 0.8584], ["H", "2a", 0.2557, 0.8228, 0.2321], ["H", "2a", 0.2626, 0.1289, 0.9615], ["H", "2a", 0.4137, 0.6176, 0.3931], ["H", "2a", 0.4252, 0.2323, 0.9406], ["H", "2a", 0.4344, 0.115, 0.1487], ["H", "2a", 0.4888, 0.5705, 0.6515], ["O", "2a", 0.4234, 0.8495, 0.4927], ["N", "2a", 0.4264, 0.5228, 0.3466], ["N", "2a", 0.4457, 0.217, 0.1948]]}}, "values": {"formation_energy_eV_per_atom": -0.101, "energy_above_hull_meV_per_atom": 152, "cohesive_energy_eV_per_atom": 5.13, "band_gap_eV": 2.88, "gap_is_direct": false, "least_direct_gap_eV": 2.93, "density_g_per_cm3": 1.35, "volume_Å3_per_atom": 9.13, "magnetic_order": "none", "covalent_groups_of_non_metals_per_formula_unit": {"C15H14N2O": 1}, "dimensions_of_bonding": 0, "is_polar": true, "nearest_neighbours_Å": {"H–N": 1.01, "C–H": 1.08, "C–O": 1.24, "C–N": 1.34, "C–C": 1.39}, "neighbours": {"C1, C2, C3, C4, C5, C6, C7 and C9": "1 H at 1.08 to 1.09 Å and 2 C at 1.39 Å (C–C–C 119 to 122°)", "C8 and C10": "3 C at 1.39 to 1.52 Å", "C11": "3 H (1 at 1.09 and 2 at 1.10 Å) and 1 C at 1.50 Å", "C12 and C13": "2 C at 1.39 to 1.41 Å and 1 N at 1.37 to 1.40 Å", "C14": "1 H at 1.10 Å, 1 N at 1.45 Å and 2 C at 1.52 Å", "C15": "1 O at 1.24 Å, 1 N at 1.34 Å (O–C–N 121°) and 1 C at 1.52 Å", "H1, H2, H3, H4, H5, H6, H7, H8, H9, H10, H12 and H14": "1 C at 1.08 to 1.10 Å", "H11": "1 N at 1.03 Å, facing 1 O at 1.74 Å (N–H···O 169°)", "H13": "1 N at 1.01 Å", "O": "1 C at 1.24 Å", "N1 and N2": "1 H at 1.01 to 1.03 Å and 2 C at 1.34 to 1.45 Å (C–N–C 124 to 125°)"}, "lowest_mixture_of_other_formulas": [{"formula": "C", "share_of_atoms": 0.422}, {"formula": "CH4", "space_group": "I-43m", "share_of_atoms": 0.234, "formation_energy_eV_per_atom": -0.258, "structure_is_from": "the Materials Project"}, {"formula": "NH3·H2O", "space_group": "Pbca", "share_of_atoms": 0.219, "formation_energy_eV_per_atom": -0.675}, {"formula": "NH3", "space_group": "P2_13", "share_of_atoms": 0.125, "formation_energy_eV_per_atom": -0.365, "structure_is_from": "the Materials Project"}], "energy_above_that_mixture_meV_per_atom": 152}, "measured": ["Measured at 100 K: a = 8.111 Å, b = 6.733 Å, c = 11.609 Å and β = 105.80° (Chen et al., New Journal of Chemistry, 2024; COD 7063071). The relaxed volume is 4.2% smaller. In the measured cell, the relaxed fractional coordinates put every atom but H within 0.13 Å of its measured place, and every H within 0.33 Å. A measured place of H is often rough, above all where it was found with X-rays, which hardly see H and put it too near the atom that it is bonded to."], "notes_on_the_results": {"notes": ["DFT reaches this structure both by itself and after a learned potential has taken the relaxation's first steps. No distortion of lower symmetry was looked for, except any that an order of spins or orbitals brings, so the crystal may be unstable against one.", "The strongest bonds, judged by their lengths, form separate C₁₅H₁₄ON₂ groups, and the shortest contact between those is H–O at 1.74 Å. Between atoms other than H it is O–N at 2.76 Å.", "No moments survive from a start with parallel spins.", "The band gap is indirect, from the zone-boundary point k = (0, 0, 0.5) to the zone-boundary point k = (0.5, 0, −0.5). The least direct gap lies at a point near k = (0.25, 0, −0.42). Here k is in the reciprocal axes of the conventional cell."]}, "run_times": {"relaxation_and_ground_state": ["The learned potential PET-MAD, first guess at the structure, which DFT may not use (64 atoms): 35 s on 4 vCPUs (Intel Xeon).", "r²SCAN+rVV10 single point, 2 runs (64 atoms, 18 k-points, spin-polarised): 13 to 16 s each on 16 vCPUs (AMD EPYC).", "r²SCAN+rVV10 relaxation, 4 runs (64 atoms): from 13 s (18 k-points, 2 steps) to 65 s (18 k-points, 15 steps) on 16 vCPUs (Intel Xeon), summing to 2.8 min.", "r²SCAN+rVV10 single point with band energies, 2 runs (64 atoms, 18 k-points): 33 s (bands at 30 k-points) and 55 s (bands at 57 k-points) on 16 vCPUs (Intel Xeon).", "Together these used 79 vCPU-minutes."]}}